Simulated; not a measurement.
{"formula": "Rb3Pb2USe6", "space_group": "C2/m", "property": "band gap", "method": {"name": "HSE06, without phonons or spin–orbit coupling", "program": "dft", "known_error": "We have no test on such magnets, and in our tests on four magnetic dioxides of actinides HSE06 missed the measured gap by 0.3 eV on average."}, "notes": ["Whether the gap is direct is judged in the zone of the magnetic cell, which is twice as large as the crystal's primitive cell and folds its bands.", "Spin–orbit coupling, which is left out, splits a partly filled f shell, and may change this gap markedly.", "The remaining notes are on the crystal's structure and ground state.", "A partly filled 5f shell has several states in r²SCAN, and a calculation can end in one that is up to 0.1 eV per atom above the lowest, with another gap and another ranking of the magnetic orders.", "The ground state's moments on uranium are the spins alone, without the orbital moments that spin–orbit coupling brings. The real moments on uranium, and their order, may be quite different, or they may vanish.", "r²SCAN puts the filled 5f levels of uranium too high and the empty ones too low, so the real gap may be much wider than r²SCAN's.", "r²SCAN+rVV10 can choose the wrong magnetic order, or give one to a crystal that really has none."], "caution": "The crystal's structure or ground state is in some doubt; see the notes after the results.", "structure": {"cell": {"a": 7.588, "b": 13.09, "c": 8.156, "beta": 107.89}, "sites": [["Rb", "2a", 0, 0, 0], ["Rb", "4g", 0, 0.3223, 0], ["Pb", "4h", 0, 0.1648, 0.5], ["U", "2d", 0, 0.5, 0.5], ["Se", "4i", 0.2664, 0, 0.705], ["Se", "8j", 0.2184, 0.3477, 0.7002]], "relaxed_in": "r²SCAN+rVV10", "starting_structure": "a calculated one from the Alexandria database"}, "values": {"band_gap_eV": 1.89, "gap_type": "direct", "least_direct_gap_eV": 1.89, "band_gap_with_spin_orbit_eV": null}, "ground_state": {"method": "r²SCAN+rVV10", "program": "dft", "energy_above_hull_meV_per_atom": 0, "band_gap_eV": 1.31, "band_gap_with_spin_orbit_eV": 1.16, "magnetic_order": "antiferromagnetic"}, "notes_on_the_results": {"notes": ["HSE06 with spin–orbit coupling isn't set up here for magnets. The change that the coupling makes in r²SCAN+rVV10 would leave a gap of 1.74 eV, but what it does to this partly filled shell there needn't hold in HSE06.", "The remaining notes are on the crystal's structure and ground state.", "The spins lie 7.6 Å or more apart and hardly couple, so they would be paramagnetic at all but the lowest temperatures.", "The ground state's band edges weren't searched for again with spin–orbit coupling, so its gap with that may be too wide."]}, "run_times": {"this_property": ["HSE06 single point with band energies, 2 runs (24 atoms, 12 k-points, bands at 7 k-points, spin-polarised): 25 to 30 min each on 32 vCPUs (Intel Xeon).", "PBEsol+U single point, 2 runs (24 atoms, 4 k-points, spin-polarised): 56 s to 2.0 min each on 4 vCPUs (Intel Xeon).", "PBEsol+U single point (24 atoms, 4 k-points, spin-polarised): 2.0 min on 16 vCPUs (Intel Xeon).", "PBEsol+U search for the lowest filling of the orbitals (24 atoms, 4 k-points, spin-polarised, light settings): 6.1 min on 4 vCPUs (Intel Xeon).", "Together these used 30 vCPU-hours."]}}